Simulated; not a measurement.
{"formula": "C8H6N3NaO2", "space_group": "C2/c", "property": "refractive index and optical absorption", "method": {"name": "r²SCAN+rVV10 by independent particles, moved to HSE06's gap, without excitons, local fields, phonons or spin–orbit coupling", "program": "dft", "known_error": "In our tests on 54 crystals with direct gaps over 1.2 eV, it missed the refractive index measured below the gap by 3% on average, while Abbe numbers were about a quarter too high, and absorption near the edge was often only half the measured."}, "notes": ["Local fields would lower the index and the absorption most for light polarised perpendicular to its layers. In our tests on four layered semiconductors, that index less the one within the layers was 0.2 to 0.6 too high, so a large birefringence may be half the real one, and a small one many times too small or of the wrong sign.", "Coordinates of k are in the reciprocal axes of the conventional cell.", "The remaining notes are on the crystal's structure and ground state.", "The gap in r²SCAN+rVV10 is typically 20 to 30% too narrow, by our tests."], "values": {"refractive_index_at_long_wavelengths": 1.78, "electronic_permittivity": 3.15, "refractive_index_at_589_nm": 1.83, "refractive_index_at_589_nm_by_polarisation": {"at 29° from c": 1.77, "along b": 1.78, "at 25° from a": 1.93}, "birefringence_at_long_wavelengths": 0.149, "birefringence_at_589_nm": 0.166, "abbe_number": 20, "onset_of_direct_absorption_at_1_per_μm_eV": 4.24, "onset_above_band_gap_eV": 0.18, "onset_of_direct_absorption_at_10_per_μm_eV": 4.28, "direct_absorption_at_589_nm_per_μm": 0, "efficiency_of_an_ideal_solar_cell_0.5_μm_thick_by_direct_absorption_percent": 0.0}, "structure": {"cell": {"a": 11.94, "b": 4.624, "c": 28.603, "beta": 94.21}, "sites": [["Na", "8f", 0.1111, 0.2347, 0.0197], ["C", "8f", 0.0481, 0.0196, 0.185], ["C", "8f", 0.0941, 0.1491, 0.6506], ["C", "8f", 0.1198, 0.2062, 0.2103], ["C", "8f", 0.1552, 0.3036, 0.4559], ["C", "8f", 0.174, 0.1152, 0.4132], ["C", "8f", 0.2089, 0.127, 0.6433], ["C", "8f", 0.2178, 0.4412, 0.8311], ["C", "8f", 0.235, 0.2253, 0.2023], ["O", "8f", 0.0762, 0.2235, 0.4794], ["O", "8f", 0.2161, 0.4792, 0.964], ["N", "8f", 0.0472, 0.3512, 0.6199], ["N", "8f", 0.1262, 0.4508, 0.5953], ["N", "8f", 0.2243, 0.3204, 0.6089], ["H", "8f", 0.0401, -0.0065, 0.8085], ["H", "8f", 0.0881, 0.3444, 0.2369], ["H", "8f", 0.1028, 0.1517, 0.3877], ["H", "8f", 0.1298, 0.4271, 0.8381], ["H", "8f", 0.175, 0.1124, 0.9231], ["H", "8f", 0.2131, 0.1253, 0.7764]], "relaxed_in": "r²SCAN+rVV10", "starting_structure": "a measured one from the Crystallography Open Database"}, "ground_state": {"method": "r²SCAN+rVV10", "program": "dft", "energy_above_hull_meV_per_atom": 226, "magnetic_order": "none"}, "notes_on_the_results": {"notes": ["Every transition is moved up by 0.89 eV, which makes the least direct gap 4.24 eV, as in HSE06. The band gap in HSE06 is 4.06 eV, and without phonons nothing is absorbed between the two.", "The transition across r²SCAN+rVV10's least direct gap, at the zone-boundary point k = (0.5, 0.5, 0), is weak: its Kane energy 2|p|²/m is 0.16 eV, as a mean over polarisations. That is summed over the 2 transitions within about 0.03 eV of the lowest. The first transition at that point whose mean Kane energy is 1 eV or more lies 0.64 eV higher. But absorption is strong just above that gap, so the transition across the least direct gap doesn't describe the edge.", "Some polarisation reaches 1 per μm at 4.24 eV, and at 4.32 eV all of them do, a spread of 0.08 eV. The first polarisation lies at 9° from a and the last along b, 90° apart.", "Up to 11 eV, the mean ε₂, smoothed by 0.1 eV, has 5 peaks, of which the lowest in energy and the most prominent are 2.2 at 4.4 eV, 4.1 at 5.0 eV, 2.7 at 6.8 eV and 2.0 at 8.5 eV.", "The onsets share the error of HSE06's gap. In our tests on crystals other than halides to which it gave 4 to 6 eV, HSE06 missed 14 measured band gaps by 0.4 eV on average, nearly always too narrow, and 28 edges of absorption by as much, either way.", "The remaining notes are on the crystal's structure and ground state.", "Its volume ends 6% smaller than in the measured structure from which it began. The calculation leaves out thermal and zero-point expansion."]}, "run_times": {"this_property": ["HSE06 single point with band energies (80 atoms, 12 k-points, bands at 3 k-points): 30 s on 32 vCPUs (AMD EPYC).", "r²SCAN+rVV10 single point with independent-particle optics (80 atoms, 24 k-points, 12-point k-mesh for the optics, 339 bands, k·p interpolation between the k-points): 50 s on 16 vCPUs (AMD EPYC).", "r²SCAN+rVV10 single point with independent-particle optics (80 atoms, 24 k-points, 1 k-point for the optics, 111 empty bands): 37 s on 16 vCPUs (AMD EPYC).", "Together these used 39 vCPU-minutes."]}}